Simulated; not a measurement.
{"formula": "Fe5Ga2B2", "space_group": "Cmce", "property": "relaxed structure and formation energy", "method": {"name": "r²SCAN", "program": "dft", "known_error": "On magnetic metals in our tests, it missed measured formation enthalpies by 0.08 eV per atom and volumes by 2% on average. Its competing phases and elements may have used one too. Put on one zero, their energies agreed within 0.13 meV per atom in nine of ten, but about one magnetic run in fifty ended in another state."}, "notes": ["A learned potential took the relaxation's first steps, and DFT finished it. No distortion of lower symmetry was looked for, except any that an order of spins or orbitals brings, so the crystal may be unstable against one.", "The hull is built from a list of measured and predicted phases of these elements, in the same method. Most of those were relaxed by a learned potential and then loosely by DFT, which in a few left the potential's cell as it was.", "In our tests the cohesive energies of 22 transition metals missed by 0.4 eV per atom on average, and a compound carries its elements' errors in proportion.", "The states at the Fermi level are averaged over about 0.1 eV.", "A label such as Fe1 counts that element's sites, in the structure's order.", "Our list of phases has no other structure of this formula, so none was compared.", "r²SCAN puts the magnetic metals Cr, Fe and Co too low in energy beside many of their compounds, so one that has been made can seem unstable, most of all where that element is among its competing phases. In our tests, the formation energies of CoSb, Co₂P, Zr₂Co, HfCo₂, FeGe, FeSi and Cr₃Si lay about 0.1 to 0.2 eV per atom above measured ones, but those of Pt's alloys with Cr or Fe (CrPt₃, FePt, FePt₃ and Fe₃Pt) lay about as far below.", "r²SCAN can give a metal moments that are too large, or that the real one lacks, and can choose the wrong order."], "values": {"formation_energy_eV_per_atom": -0.124, "energy_above_hull_meV_per_atom": 74, "cohesive_energy_eV_per_atom": 4.72, "band_gap_eV": 0.0, "states_at_fermi_level_per_eV_per_atom": 0.42, "unenhanced_sommerfeld_coefficient_mJ_per_K2_per_mol_of_atoms": 0.99, "density_g_per_cm3": 7.5, "volume_Å3_per_atom": 10.84, "magnetic_order": "antiferromagnetic", "kind_of_order_is_decided_in_this_method": true, "net_moment_μB_per_formula_unit": 0.0, "dimensions_of_bonding": 3, "is_polar": false, "nearest_neighbours_Å": {"B–B": 1.8, "Fe–B": 2.13, "Fe–Ga": 2.54}, "neighbours": {"Fe1": "4 B at 2.21 Å, 8 Fe (4 at 2.43 and 4 at 2.47 Å) and 2 Ga at 2.92 Å", "Fe2": "3 B (2 at 2.13 and 1 at 2.14 Å), 8 Fe at 2.43 to 2.88 Å and 3 Ga (2 at 2.54 and 1 at 2.57 Å)", "Ga": "7 Fe (4 at 2.54, 2 at 2.57 and 1 at 2.92 Å) and 4 Ga (2 at 2.80 and 2 at 2.83 Å)", "B": "1 B at 1.80 Å and 8 Fe (4 at 2.13, 2 at 2.14 and 2 at 2.21 Å)"}, "lowest_mixture_of_other_formulas": [{"formula": "Fe2B", "space_group": "I4/mcm", "share_of_atoms": 0.667, "formation_energy_eV_per_atom": -0.243, "structure_is_from": "the Materials Project"}, {"formula": "FeGa3", "space_group": "P4_2/mnm", "share_of_atoms": 0.178, "formation_energy_eV_per_atom": -0.103, "structure_is_from": "the Materials Project"}, {"formula": "Fe3Ga4", "space_group": "C2/m", "share_of_atoms": 0.156, "formation_energy_eV_per_atom": -0.113, "structure_is_from": "the Materials Project"}], "energy_above_that_mixture_meV_per_atom": 74}, "structure": {"cell": {"a": 12.871, "b": 5.538, "c": 5.473}, "sites": [["Fe", "4a", 0, 0, 0], ["Fe", "16g", 0.1067, 0.173, 0.3228], ["Ga", "8d", 0.2272, 0, 0], ["B", "8f", 0, 0.1168, 0.6145]], "relaxed_in": "r²SCAN", "before_relaxation": {"source": "a calculated one from the Alexandria database", "space_group": "Cmce", "cell": {"a": 12.832, "b": 5.477, "c": 5.451}, "sites": [["Fe", "4a", 0, 0, 0], ["Fe", "16g", 0.1072, 0.1735, 0.3221], ["Ga", "8d", 0.228, 0, 0], ["B", "8f", 0, 0.1167, 0.6155]]}}, "notes_on_the_results": {"notes": ["The formation energy is relative to ferromagnetic bcc Fe, α-Ga and α-rhombohedral B."]}, "run_times": {"relaxation_and_ground_state": ["The learned potential PET-OMat, first guess at the structure, which DFT may not use (18 atoms): 7 s on 4 vCPUs (Intel Xeon).", "r²SCAN single point, 40 runs: from 12 s (18 atoms, 256 k-points, light settings) to 6.4 min (18 atoms, 256 k-points, spin-polarised, light settings) on 4 vCPUs, summing to 98 min.", "r²SCAN single point, 40 runs (spin-polarised): from 9 s (18 atoms, 200 k-points, light settings) to 90 s (18 atoms, 256 k-points, light settings) on 16 vCPUs, summing to 21 min.", "r²SCAN single point, 9 runs (18 atoms, 256 k-points, spin-polarised, light settings): 4 to 5 s each on one H100 GPU, summing to 40 s.", "r²SCAN relaxation, 2 runs (18 atoms, 200 k-points, spin-polarised): 49 s (9 steps) and 57 s (11 steps) on 16 vCPUs (AMD EPYC).", "r²SCAN relaxation (36 atoms, 100 k-points, spin-polarised, 5 steps): 5 s on one H100 GPU.", "r²SCAN relaxation (18 atoms, 200 k-points, spin-polarised, 2 steps): 87 s on 4 vCPUs (Intel Xeon 6975P-C).", "r²SCAN single point, with its SCF unconverged (18 atoms, 256 k-points, spin-polarised, light settings): 7.6 min on 4 vCPUs (AMD EPYC 9R45).", "r²SCAN single point (18 atoms, 256 k-points, spin-polarised, light settings): 2.5 min on 32 vCPUs (AMD EPYC).", "r²SCAN single point with band energies (36 atoms, 252 k-points, bands at 130 k-points, spin-polarised): 88 s on 16 vCPUs (AMD EPYC).", "Together these used 15 vCPU-hours and 44 s of an H100."]}}